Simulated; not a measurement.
{"formula": "Y3Mg2Ir2PdZn", "space_group": "Amm2", "property": "orbital make-up of the electronic states", "method": {"name": "r²SCAN, with Löwdin's projections of the states", "program": "our DFT code", "known_error": "In our tests on 61 crystals, our DFT code and VASP agreed within 0.05 eV on a centre and 1 point on a share nine times in ten, but another choice of orbitals often changes a share by 10 to 60% of itself, and typically moves a centre by 0.1 eV, or by 0.3 for an early metal's d and 0.7 for a metal's p."}, "notes": ["Our DFT code projects the states on free atoms' orbitals, made orthogonal by Löwdin's method, and our own script averages over energy, so counts and shares are approximate.", "A shell's centre is the mean energy of the middle 80% of its filled states, over all its element's atoms, and its marks are the means around their 10% and 90% points. Its count includes its share of the bonds, so a formally empty shell has one too.", "In our tests against measurement (in arXiv:1505.05245 and arXiv:2007.11150), r²SCAN put the d states of Zn and Cd 1.6 to 3.2 eV too high.", "Energies are from the Fermi level, and states are counted down to −12 eV, or −17 for Y 4d and Zn 3d. A shell may have gaps between its marks, so its centre is a mean and needn't be a level. Weight in a distant band can pull a mark far out, and the centre too.", "Densities of states are of both spins, and are converged to about 5%, except beside narrow peaks and in dips. Those at the Fermi level are averaged over about 0.1 eV, so beside a steep edge they take in its tail.", "The rest of the states lies in shells that aren't named, such as most elements' outer s, or in no orbital, as between the atoms. Most metals' empty p shells aren't projected on, so their neighbours' counts and shares take in part of that weight.", "The d shell of Y is wide enough to take in part of the neighbours' states, so its weight in the filled states and at the Fermi level can be too high.", "These states are calculated without spin–orbit coupling, which would split Ir 5d."], "values": {"filled_shells": {"Y 4d": {"electrons_per_atom": 2.2, "centre_eV": -2.55, "lower_mark_eV": -4.5, "upper_mark_eV": -0.4}, "Ir 5d": {"electrons_per_atom": 8.3, "centre_eV": -2.45, "lower_mark_eV": -3.4, "upper_mark_eV": -1.5}, "Pd 4d": {"electrons_per_atom": 9.5, "centre_eV": -3.53, "lower_mark_eV": -4.3, "upper_mark_eV": -2.7}, "Zn 3d": {"electrons_per_atom": 10.0, "centre_eV": -7.31, "lower_mark_eV": -7.4, "upper_mark_eV": -7.2}}, "states_at_the_fermi_level_per_eV_per_atom": 0.68, "mean_states_per_eV_per_atom_in_ranges_from_the_fermi_level": {"−1.5 to 0 eV": 0.44, "−0.3 to 0 eV": 0.54, "0 to 0.3 eV": 0.63, "0 to 1.5 eV": 0.62}, "shares_at_the_fermi_level_percent": {"Y 4d": 45, "Ir 5d": 14, "Pd 4d": 2, "the rest": 39}, "states_at_the_fermi_level_per_eV_per_atom_of_its_element": {"Y 4d": 0.93, "Ir 5d": 0.42, "Pd 4d": 0.12, "Zn 3d": 0.01}}, "structure": {"cell": {"a": 3.953, "b": 12.596, "c": 7.287}, "sites": [["Y", "2a", 0, 0, 0], ["Y", "4d", 0, 0.2029, 0.3594], ["Mg", "4e", 0.5, 0.1221, 0.6949], ["Ir", "4e", 0.5, 0.1672, 0.0699], ["Pd", "2a", 0, 0, 0.5613], ["Zn", "2b", 0.5, 0, 0.3181]], "relaxed_in": "r²SCAN", "starting_structure": "a calculated one from the Open Quantum Materials Database"}, "ground_state": {"method": "r²SCAN", "program": "our DFT code", "energy_above_hull_meV_per_atom": 3, "magnetic_order": "none"}, "notes_on_the_results": {"notes": ["Within 1.5 eV of the Fermi level the density of states, per eV and atom and averaged over about 0.1 eV, is highest (0.72) at +0.55 eV. Within 1.5 eV of the Fermi level it is lowest (0.21) at −0.55 eV."]}, "run_times": {"this_property": ["Our DFT code, r²SCAN single point with density of states (9 atoms, 324 k-points, 2,057-point k-mesh for the density of states): 75 s on 16 vCPUs (AMD EPYC)."]}}